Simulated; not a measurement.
{"formula": "C13H10Ag3As2NO5", "space_group": "P-1", "property": "relaxed structure and formation energy", "method": {"name": "r²SCAN+rVV10", "program": "dft", "known_error": "On molecular and organic crystals with hydrogen in our tests, none with a Hubbard U, it put 14 formation energies 0.1 eV per atom below their measured enthalpies, and made volumes 5% too small, on average. Its competing phases and elements may have used any of our builds. Put on one zero, their energies agreed within 0.13 meV per atom in nine of ten, but about one magnetic run in fifty ended in another state."}, "notes": ["The hull is built from a list of measured and predicted phases of these elements, in the same method. Most of those were relaxed by a learned potential and then loosely by DFT, which in a few left the potential's cell as it was.", "In our tests the cohesive energies of 22 transition metals missed by 0.4 eV per atom on average, and a compound carries its elements' errors in proportion.", "The formation energy leaves out zero-point energy, which matters with so much hydrogen.", "An organic compound can lie far above the hull and still keep, since its bonds change only over high barriers.", "The groups are judged by their atoms' distances, and leave out bonds to metals.", "A label such as Ag1 counts that element's sites, in the structure's order.", "Our list of phases has no other structure of this formula, so none was compared.", "r²SCAN+rVV10 puts Cu's and Ag's filled d levels too high, so such a compound's gap is typically 0.6 to 1.1 eV too narrow, and can close."], "values": {"formation_energy_eV_per_atom": -0.168, "energy_above_hull_meV_per_atom": 316, "cohesive_energy_eV_per_atom": 4.82, "band_gap_eV": 2.42, "gap_is_direct": true, "least_direct_gap_eV": 2.42, "density_g_per_cm3": 3.1, "volume_Å3_per_atom": 11.56, "magnetic_order": "none", "covalent_groups_of_non_metals_per_formula_unit": {"C12H10As2O5": 1, "CN": 1}, "dimensions_of_bonding": 2, "is_polar": false, "nearest_neighbours_Å": {"C–H": 1.08, "C–N": 1.16, "C–C": 1.39, "As–O": 1.66, "Ag–C": 2.01, "Ag–N": 2.09, "Ag–O": 2.14}, "neighbours": {"Ag1": "1 C at 2.01 Å, 3 O (1 at 2.14, 1 at 2.74 and 1 at 2.89 Å) and 3 Ag (1 at 3.05, 1 at 3.19 and 1 at 3.24 Å) [AgCO₃, with angles of 76 to 170°]", "Ag2": "6 O at 2.24 to 2.87 Å and 1 Ag at 2.89 Å", "Ag3": "1 N at 2.09 Å, 3 O (1 at 2.20, 1 at 2.58 and 1 at 2.79 Å) and 3 Ag (1 at 3.05, 1 at 3.19 and 1 at 3.20 Å) [AgNO₃, with angles of 78 to 168°]", "C1, C2, C3, C5, C6, C8, C9, C11, C12 and C13": "1 H at 1.08 to 1.09 Å and 2 C at 1.39 Å (C–C–C 119 to 121°)", "C4 and C10": "2 C at 1.39 Å (121 to 122° apart) and 1 As at 1.91 Å", "C7": "1 N at 1.16 Å and 1 Ag at 2.01 Å (N–C–Ag 174°)", "As1 and As2": "3 O at 1.66 to 1.79 Å and 1 C at 1.91 Å", "O1 and O5": "1 As at 1.66 to 1.68 Å and 2 Ag (1 at 2.14 to 2.24 and 1 at 2.51 to 2.58 Å)", "O2 and O4": "1 As at 1.67 to 1.68 Å and 4 Ag (1 at 2.20 to 2.31 and 3 at 2.60 to 2.89 Å)", "O3": "2 As at 1.76 and 1.79 Å (124° apart)", "N": "1 C at 1.16 Å and 1 Ag at 2.09 Å (C–N–Ag 171°)", "H1, H2, H3, H4, H5, H6, H7, H8, H9 and H10": "1 C at 1.08 to 1.09 Å"}, "lowest_mixture_of_other_formulas": [{"formula": "C", "share_of_atoms": 0.36}, {"formula": "(NH4)4(CO3)(HCO3)2·H2O", "space_group": "Fmm2", "share_of_atoms": 0.272, "formation_energy_eV_per_atom": -0.915, "structure_is_from": "the Materials Project"}, {"formula": "H2O", "space_group": "R-3", "share_of_atoms": 0.221, "formation_energy_eV_per_atom": -1.067, "structure_is_from": "the Materials Project"}, {"formula": "Ag", "share_of_atoms": 0.088}, {"formula": "As", "share_of_atoms": 0.059}], "energy_above_that_mixture_meV_per_atom": 316}, "structure": {"cell": {"a": 5.743, "b": 10.853, "c": 12.7, "alpha": 86.5, "beta": 86.09, "gamma": 85.18}, "sites": [["Ag", "2i", 0.1597, 0.2707, 0.1258], ["Ag", "2i", 0.2785, 0.9876, 0.0593], ["Ag", "2i", 0.3146, 0.7172, 0.9697], ["C", "2i", 0.0464, 0.6427, 0.2734], ["C", "2i", 0.0601, 0.5599, 0.663], ["C", "2i", 0.0926, 0.5336, 0.3341], ["C", "2i", 0.1568, 0.3424, 0.7814], ["C", "2i", 0.1555, 0.881, 0.5558], ["C", "2i", 0.2184, 0.8395, 0.4558], ["C", "2i", 0.2303, 0.4431, 0.074], ["C", "2i", 0.2584, 0.5452, 0.7212], ["C", "2i", 0.3094, 0.4354, 0.7802], ["C", "2i", 0.3198, 0.8699, 0.6321], ["C", "2i", 0.3947, 0.2271, 0.489], ["C", "2i", 0.4423, 0.7841, 0.4341], ["C", "2i", 0.4539, 0.1829, 0.3893], ["As", "2i", 0.2161, 0.9252, 0.7683], ["As", "2i", 0.2501, 0.1879, 0.852], ["O", "2i", 0.0659, 0.1022, 0.2076], ["O", "2i", 0.0809, 0.139, 0.9564], ["O", "2i", 0.2141, 0.0873, 0.7489], ["O", "2i", 0.3981, 0.876, 0.862], ["O", "2i", 0.4656, 0.8154, 0.1294], ["N", "2i", 0.2494, 0.545, 0.0438], ["H", "2i", 0.0251, 0.645, 0.6156], ["H", "2i", -0.0204, 0.9211, 0.5748], ["H", "2i", 0.0923, 0.8497, 0.3954], ["H", "2i", 0.1677, 0.7145, 0.2668], ["H", "2i", 0.2487, 0.521, 0.3784], ["H", "2i", 0.2207, 0.2702, 0.5078], ["H", "2i", 0.3759, 0.6186, 0.72], ["H", "2i", 0.3278, 0.1896, 0.3288], ["H", "2i", 0.4654, 0.4226, 0.8243], ["H", "2i", 0.4911, 0.7499, 0.3567]], "relaxed_in": "r²SCAN+rVV10", "before_relaxation": {"source": "a measured one from the Crystallography Open Database", "space_group": "P-1", "cell": {"a": 5.939, "b": 11.086, "c": 12.822, "alpha": 84.9, "beta": 87.2, "gamma": 84.97}, "sites": [["Ag", "2i", 0.1544, 0.2695, 0.122], ["Ag", "2i", 0.2699, 0.9892, 0.0654], ["Ag", "2i", 0.3135, 0.7169, 0.9849], ["C", "2i", 0.0424, 0.6533, 0.2776], ["C", "2i", 0.0441, 0.5428, 0.6534], ["C", "2i", 0.0965, 0.5471, 0.3384], ["C", "2i", 0.1573, 0.3318, 0.7744], ["C", "2i", 0.1623, 0.8797, 0.567], ["C", "2i", 0.2246, 0.8436, 0.4683], ["C", "2i", 0.2319, 0.4424, 0.078], ["C", "2i", 0.2417, 0.5307, 0.7086], ["C", "2i", 0.2987, 0.4251, 0.7685], ["C", "2i", 0.3185, 0.8726, 0.6425], ["C", "2i", 0.4056, 0.2077, 0.4785], ["C", "2i", 0.4419, 0.801, 0.4462], ["C", "2i", 0.4641, 0.1709, 0.3786], ["As", "2i", 0.2193, 0.923, 0.7768], ["As", "2i", 0.2518, 0.1824, 0.8505], ["O", "2i", 0.0496, 0.1033, 0.2012], ["O", "2i", 0.0873, 0.1403, 0.9534], ["O", "2i", 0.2199, 0.0816, 0.754], ["O", "2i", 0.3936, 0.8738, 0.8713], ["O", "2i", 0.4756, 0.8207, 0.1277], ["N", "2i", 0.2555, 0.5409, 0.0505], ["H", "2i", 0.0087, 0.6133, 0.6104], ["H", "2i", 0.0137, 0.9089, 0.5819], ["H", "2i", 0.1178, 0.8485, 0.4171], ["H", "2i", 0.1402, 0.7149, 0.2715], ["H", "2i", 0.2305, 0.5372, 0.374], ["H", "2i", 0.2581, 0.2388, 0.4934], ["H", "2i", 0.3349, 0.5942, 0.7048], ["H", "2i", 0.3568, 0.176, 0.3276], ["H", "2i", 0.4315, 0.4161, 0.805], ["H", "2i", 0.4849, 0.778, 0.3796]]}}, "measured": ["Measured at an unlisted temperature: a = 5.939 Å, b = 11.086 Å, c = 12.822 Å, α = 84.90°, β = 87.20° and γ = 84.97° (Inorganic Chemistry, 2013; COD 4333803). The relaxed volume is 6.1% smaller. In the measured cell, the relaxed fractional coordinates put every atom but H within 0.27 Å of its measured place, and every H within 0.45 Å. A measured place of H is often rough, above all where it was found with X-rays, which hardly see H and put it too near the atom that it is bonded to. One C atom's nearest N in the measured crystal lies at 1.14 Å, and in the relaxed one those two lie 1.16 Å apart. One C atom's 2 nearest C in the measured crystal lie at a mean of 1.36 Å, and in the relaxed one the same atoms lie at a mean of 1.39 Å. Either the calculation or the measurement may be at fault, since published coordinates are often much less sure than the cell."], "notes_on_the_results": {"notes": ["DFT reaches this structure both by itself and after a learned potential has taken the relaxation's first steps. No distortion of lower symmetry was looked for, except any that an order of spins or orbitals brings, so the crystal may be unstable against one.", "Its volume ends 6% smaller than in the measured structure from which it began. The calculation leaves out thermal and zero-point expansion.", "Through its 3 O, Ag1 shares a face with 1 Ag, and corners with 4 Ag (Ag–O–Ag 67 to 126°) and 3 As. Through its 6 O, Ag2 shares faces with 2 Ag, edges with 2 Ag, and corners with 4 Ag (Ag–O–Ag 109 to 126°) and 6 As. Through its 3 O and 1 N, Ag3 shares a face with 1 Ag, and corners with 4 Ag (Ag–O–Ag 67 to 124°) and 3 As. Through its 3 O, each As shares corners with 6 Ag and 1 As (As–O–As 124°). That count leaves out C.", "The strongest bonds, judged by their lengths, form layers, and the shortest contact between those is H–H at 2.26 Å. Between atoms other than H it is C–O at 3.27 Å.", "The formation energy is relative to fcc Ag, graphite, grey As, O₂ molecules, N₂ molecules and H₂ molecules.", "No moments survive from a start with parallel spins.", "The band gap is direct, at the zone-boundary point k = (0, 0.5, 0). Here k is in the reciprocal axes of the conventional cell."]}, "run_times": {"relaxation_and_ground_state": ["The learned potential PET-MAD, first guess at the structure, which DFT may not use (68 atoms): 47 s on 4 vCPUs (AMD EPYC).", "r²SCAN+rVV10 single point, 2 runs (68 atoms, 12 k-points, spin-polarised): 18 to 21 s each on 16 vCPUs (AMD EPYC).", "r²SCAN+rVV10 relaxation, 3 runs (68 atoms): from 36 s (60 k-points, 2 steps) to 1.7 min (8 k-points, 10 steps) on 16 vCPUs, summing to 3.2 min.", "r²SCAN+rVV10 single point with band energies, 2 runs (68 atoms, 16 k-points): 22 s (bands at 24 k-points) and 44 s (bands at 59 k-points) on 16 vCPUs (AMD EPYC).", "Together these used 82 vCPU-minutes."]}}